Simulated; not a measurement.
{"formula": "Ag2PO3F", "space_group": "C2/c", "property": "point defect", "of": {"defect": "F on O's site", "site": ["O", "8f", 0.1539, 0.1491, 0.1146]}, "method": {"name": "r²SCAN supercell at one k-point, searched from several starting structures in PBEsol, corrected for its size, and set against HSE06's band edges", "program": "VASP 6.6.1, with our DFT code for the band edges and the permittivity, and pydefect 0.10.1 for the correction"}, "notes": ["Charges from +1 to −1 were calculated, in a supercell of 112 atoms whose images lie 10.8 Å apart. There, at one mean-value k-point, away from Γ, VASP relaxed twelve defect structures with PBEsol, and then, with r²SCAN, the best at each charge that the defect held. A relaxation stops, often at its first step in the second functional, once it is predicted to gain under 4 meV more in the first or 8 meV in the second, and that gain is counted. One that runs out of steps may have up to 50 meV left. The size correction (after Kumagai and Oba) uses a static permittivity of 7.5 to 9.1 by axis. Of three sites it is on the one that is lowest at a charge of +1, by 0.01 and 0.14 eV in PBEsol. Its other charges were started only there, and on another site its levels may differ.", "The remaining notes are on the crystal's structure and ground state.", "r²SCAN puts Cu's and Ag's filled d levels too high, so such a compound's gap is typically 0.8 to 1.5 eV too narrow, and can close."], "caution": "Some of these results are doubtful; see the notes after them.", "structure": {"cell": {"a": 9.35, "b": 5.446, "c": 14.825, "beta": 84.83}, "sites": [["Ag", "4a", 0, 0, 0], ["Ag", "4e", 0, 0.0336, 0.25], ["Ag", "8f", 0.1255, 0.4466, 0.6768], ["P", "8f", 0.1947, 0.4506, 0.883], ["O", "8f", 0.0802, 0.2547, 0.8751], ["O", "8f", 0.1539, 0.1491, 0.1146], ["O", "8f", 0.1839, 0.3364, 0.3176], ["F", "8f", 0.1571, 0.4339, 0.4805]], "relaxed_in": "r²SCAN", "starting_structure": "a measured one from the Crystallography Open Database"}, "values": {"host_band_gap_eV": 2.67, "stable_charges": [1, 0], "further_charges_may_be_stable": true, "transition_levels": [{"charges": "+1/0", "above_valence_band_eV": null, "below_conduction_band_eV": null}], "formation_energy_with_fermi_level_at_valence_band_top_eV": {"+1": -0.45, "0": null}, "formation_energy_with_fermi_level_in_mid_gap_eV": 0.89, "growth_for_these_energies": {"favours_the_defect": "most", "chemical_potentials_from_elements_at_0_K_eV": {"F": -2.54, "O": -1.28}, "in_equilibrium_with": ["elemental Ag", "solid Ag₃PO₄ (structure by analogy)", "solid AgPO₂F₂ from the Materials Project"]}, "opposite_growth": {"chemical_potentials_from_elements_at_0_K_eV": {"F": -2.47, "O": -1.1}, "in_equilibrium_with": ["O₂ gas at 1000 K and 1 bar", "solid AgPO₂F₂ from the Materials Project", "solid AgPO₃ from the Materials Project"], "adds_to_formation_energy_eV": 0.12}}, "ground_state": {"method": "r²SCAN", "program": "our DFT code", "energy_above_hull_meV_per_atom": 4, "magnetic_order": "none"}, "notes_on_the_results": {"notes": ["Aligned by the mean electrostatic potential, HSE06's valence-band top lies 0.93 eV below r²SCAN's, and its conduction-band bottom 0.41 eV above r²SCAN's, whose gap is 1.33 eV with the supercell's settings. Unless it is said below, a deep level stays put while those edges move, so its depth changes by that edge's shift.", "The level (+1/0) isn't settled: at a charge of 0, the search for a trapped electron found only one that has at most a quarter of its orbital on any one atom, and whose depth this method can't give. Whatever that state's energy, the charges +1 and −1 cross 2.58 eV above the valence-band top and 0.09 eV below the conduction-band bottom, so the donor level is at least that deep.", "At a charge of +1, it has 1 P at 1.58 Å, where O had 1 P at 1.52 Å, and lies 0.3 Å off the site. At a charge of −1, it has 2 Ag at 2.22 Å, 2 F at 2.53 to 2.61 Å and 1 P at 2.55 Å, where O had 1 P at 1.52 Å, 1 Ag at 2.39 Å and 1 F at 2.46 Å, and lies 1.0 Å off the site.", "These energies put the crystal 4 meV per atom above its competing phases of other formulas, which is within the functional's error, so it is taken as level with them, which narrows the chemical potentials' range or fixes them.", "These further numbers aren't settled. At a charge of 0 the search for a trapped electron found one that is bound by 0.34 eV, but only 11% of it lies on its leading atom. The distortion that traps the electron costs 0.45 eV, so that its light would peak at 1.89 eV.", "Whether a charge more negative than 0 is stable isn't known, since that turns on an energy that this method can't give.", "These numbers aren't settled, and are only for information. With the Fermi level at the valence-band top, the formation energy came out at 2.13 eV or less at a charge of 0 and 4.71 eV at −1. A bound isn't a run's energy, but that of the next charge with a weakly bound carrier added.", "F₂ and O₂ are taken as no richer than at 1000 K and 1 bar, and all else is at 0 K. With the Fermi level less than 0.45 eV above the valence-band top its energy is below zero, so it would form until it had pushed the Fermi level back.", "Only the nearest neighbours are listed, so longer bonds may be left out. HSE06 often makes so wide a gap too narrow, by a few tenths of an eV or, in the widest, by over 2 eV, so levels may lie further from one edge or both than is given, and one just inside the true gap may be missed. The edges' error also passes into the formation energies of charged states, and of those with a shallow or localised carrier."], "on_the_method": {"known_error": "This sort of defect wasn't checked systematically, but donors' levels deeper than 0.1 eV were 0.4 eV from measured ones on average, and anion vacancies' 0.6 eV; formation energies were 0.5 eV off for Schottky and Frenkel pairs, nearly all in halides, and a like calculation of neutral oxygen vacancies was 0.8 eV off."}}, "run_times": {"this_property": ["Our DFT code, r²SCAN single point (28 atoms, 24 k-points): 15 s on 4 vCPUs (AMD EPYC).", "Our DFT code, HSE06 single point with band energies (28 atoms, 42 k-points, bands at 2 k-points): 7.6 min on 16 vCPUs (AMD EPYC).", "Our DFT code, r²SCAN single point with band energies (28 atoms, 54 k-points, bands at 4 k-points): 11 s on 16 vCPUs (AMD EPYC).", "Our DFT code, r²SCAN DFPT Γ-point phonons, permittivity and Born charges with their ground state (28 atoms, 72 k-points, further k-points of its own for the field's response): 6.0 min on 16 vCPUs (AMD EPYC).", "pydefect, finite-size charge corrections, 14 runs: 2 to 4 s each on 4 vCPUs (AMD EPYC), summing to 34 s.", "Its runs, timed or not, include those on the perfect crystal, and any on an element, but not those behind its hull of competing phases."]}}